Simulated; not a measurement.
{"formula": "IrPd3Al4", "space_group": "P4/mmm", "property": "relaxed structure and formation energy", "method": {"name": "r²SCAN", "program": "our DFT code", "known_error": "On alloys and other crystals with few anions or none in our tests, it missed measured formation enthalpies by 0.05 eV per atom and volumes by 1.5% on average. Its competing phases and elements may have used any of our builds. Put on one zero, their energies agreed within 0.13 meV per atom in nine of ten, but about one magnetic run in fifty ended in another state."}, "notes": ["A learned potential took the relaxation's first steps, and DFT finished it. No distortion of lower symmetry was looked for, except any that an order of spins or orbitals brings, so the crystal may be unstable against one.", "The values with spin–orbit coupling rest on a further run, with no atom moved. All the others leave it out. In our tests on six compounds, our DFT code and VASP differed by 0.01 eV per atom on average in the coupling's effect on the formation energy.", "The hull is built from a list of measured and predicted phases of these elements, in the same method. Most of those were relaxed by a learned potential and then loosely by DFT, which in a few left the potential's cell as it was.", "In our tests the cohesive energies of 22 transition metals missed by 0.4 eV per atom on average, and a compound carries its elements' errors in proportion.", "The states at the Fermi level are averaged over about 0.1 eV.", "A label such as Pd1 counts that element's sites, in the structure's order.", "The formation energy is relative to fcc Ir, fcc Pd (ferromagnetic in r²SCAN, unlike the real metal; the moments lower that metal by about 10 meV per Pd atom) and fcc Al.", "Our list of phases has no other structure of this formula, so none was compared."], "structure": {"cell": {"a": 2.977, "c": 12.639}, "sites": [["Ir", "1a", 0, 0, 0], ["Pd", "1b", 0, 0, 0.5], ["Pd", "2g", 0, 0, 0.2484], ["Al", "2h", 0.5, 0.5, 0.1219], ["Al", "2h", 0.5, 0.5, 0.3749]], "relaxed_in": "r²SCAN", "before_relaxation": {"source": "a calculated one from the Alexandria database", "space_group": "P4/mmm", "cell": {"a": 2.99, "c": 12.836}, "sites": [["Ir", "1a", 0, 0, 0], ["Pd", "1b", 0, 0, 0.5], ["Pd", "2g", 0, 0, 0.2484], ["Al", "2h", 0.5, 0.5, 0.1216], ["Al", "2h", 0.5, 0.5, 0.3744]]}}, "values": {"formation_energy_eV_per_atom": -0.921, "energy_above_hull_meV_per_atom": 33, "cohesive_energy_eV_per_atom": 5.15, "band_gap_eV": 0.0, "states_at_fermi_level_per_eV_per_atom": 0.28, "unenhanced_sommerfeld_coefficient_mJ_per_K2_per_mol_of_atoms": 0.66, "density_g_per_cm3": 9.18, "volume_Å3_per_atom": 14.0, "magnetic_order": "none", "formation_energy_with_spin_orbit_eV_per_atom": -0.911, "band_gap_with_spin_orbit_eV": 0.0, "states_at_fermi_level_with_spin_orbit_per_eV_per_atom": 0.28, "dimensions_of_bonding": 3, "is_polar": false, "nearest_neighbours_Å": {"Ir–Al": 2.61, "Pd–Al": 2.63}, "neighbours": {"Ir": "8 Al at 2.61 Å and 4 Ir at 2.98 Å", "Pd1": "8 Al at 2.63 Å and 4 Pd at 2.98 Å", "Pd2": "8 Al at 2.64 Å and 4 Pd at 2.98 Å", "Al1": "4 Ir at 2.61 Å, 4 Pd at 2.64 Å and 4 Al at 2.98 Å", "Al2": "8 Pd (4 at 2.63 and 4 at 2.64 Å) and 4 Al at 2.98 Å"}, "shortest_distances_of_other_pairs_Å": {"Ir–Pd": 3.14}, "lowest_mixture_of_other_formulas": [{"formula": "PdAl", "space_group": "P2_13", "share_of_atoms": 0.75, "formation_energy_eV_per_atom": -0.926, "structure_is_from": "the Materials Project"}, {"formula": "IrAl", "space_group": "Pm-3m", "share_of_atoms": 0.25, "formation_energy_eV_per_atom": -1.037, "structure_is_from": "the Materials Project"}], "energy_above_that_mixture_meV_per_atom": 33}, "notes_on_the_results": {"notes": ["No lower state came from starting with parallel spins."]}, "run_times": {"relaxation_and_ground_state": ["The learned potential PET-MAD, first guess at the structure, which DFT may not use (8 atoms): 24 s on 4 vCPUs (AMD EPYC).", "Our DFT code, r²SCAN single point, 5 runs (8 atoms): from 7 s (288 k-points, light settings) to 14 s (864 k-points) on 4 vCPUs (AMD EPYC), summing to 51 s.", "Our DFT code, r²SCAN relaxation (8 atoms, 324 k-points, 7 steps): 17 s on 4 vCPUs (AMD EPYC).", "Our DFT code, r²SCAN single point with band energies (8 atoms, 392 k-points, bands at 207 k-points): 18 s on 4 vCPUs (AMD EPYC).", "Our DFT code, r²SCAN single point with density of states (8 atoms, 200 k-points, 1,600-point k-mesh for the density of states): 17 s on 4 vCPUs (AMD EPYC).", "Our DFT code, r²SCAN+SOC single point with density of states (8 atoms, 200 k-points, 1,600-point k-mesh for the density of states): 13 s on 16 vCPUs (AMD EPYC).", "Together these used 12 vCPU-minutes."]}}